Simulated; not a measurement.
{"formula": "Ac2ZnFeO6", "space_group": "C2/m", "property": "relaxed structure and formation energy", "method": {"name": "r²SCAN+U (U = 2.5 eV on Fe)", "program": "dft", "known_error": "On oxides and halides with a U in our tests, it missed measured formation enthalpies by 0.03 eV per atom and volumes by 1% on average."}, "notes": ["A learned potential took the relaxation's first steps, and DFT finished it. No distortion of lower symmetry was looked for, except any that an order of spins or orbitals brings, so the crystal may be unstable against one.", "The values with spin–orbit coupling rest on a further run, with no atom moved and the spins started along c. All the others leave it out.", "The hull is built from a list of measured and predicted phases of these elements, in the same method. Most of those were relaxed by a learned potential and then loosely by DFT, which in a few left the potential's cell as it was.", "The energies of the metals with a U, and of O₂, F₂ and Cl₂, each have a shift that is fitted to measured formation enthalpies.", "The states at the Fermi level are averaged over about 0.1 eV.", "A label such as O1 counts that element's sites, in the structure's order.", "The formation energy is relative to hcp Zn, Fe's fitted energy, fcc Ac and O₂'s fitted energy.", "Our list of phases has no other structure of this formula, so none was compared.", "Actinium has no stable isotope, so this crystal is radioactive.", "r²SCAN+U can choose the wrong magnetic order, or give one to a crystal that really has none."], "caution": "Some of these results are doubtful; see the notes after them.", "values": {"formation_energy_eV_per_atom": -2.729, "energy_above_hull_meV_per_atom": 0, "band_gap_eV": 0.0, "states_at_fermi_level_per_eV_per_atom": 0.12, "unenhanced_sommerfeld_coefficient_mJ_per_K2_per_mol_of_atoms": 0.27, "density_g_per_cm3": 8.91, "volume_Å3_per_atom": 12.51, "magnetic_order": "ferromagnetic", "kind_of_order_is_decided_in_this_method": true, "net_moment_μB_per_formula_unit": 4.0, "formation_energy_with_spin_orbit_eV_per_atom": -2.724, "band_gap_with_spin_orbit_eV": 0.0, "states_at_fermi_level_with_spin_orbit_per_eV_per_atom": 0.12, "dimensions_of_bonding": 3, "is_polar": false, "nearest_neighbours_Å": {"Fe–O": 1.95, "Zn–O": 2.04, "Ac–O": 2.59}, "neighbours": {"Zn": "6 O at 2.04 Å [ZnO₆ octahedron]", "Fe": "6 O at 1.95 Å [FeO₆ octahedron]", "Ac": "12 O at 2.59 to 3.05 Å [AcO₁₂ cuboctahedron]", "O1": "1 Fe at 1.95 Å, 1 Zn at 2.04 Å (Fe–O–Zn 166°) and 4 Ac (1 at 2.59, 2 at 2.81 and 1 at 3.05 Å)", "O2": "1 Fe at 1.95 Å, 1 Zn at 2.04 Å (Fe–O–Zn 170°) and 4 Ac (2 at 2.68, 1 at 2.93 and 1 at 2.94 Å)"}, "shortest_distances_of_other_pairs_Å": {"Zn–Ac": 3.43, "Fe–Ac": 3.43, "Ac–Ac": 3.96, "Zn–Fe": 3.96}, "lowest_mixture_of_other_formulas": [{"formula": "AcFeO3", "space_group": "R-3c", "share_of_atoms": 0.5, "formation_energy_eV_per_atom": -2.849, "structure_is_by_analogy": true}, {"formula": "Ac2O2(O2)", "space_group": "C2/m", "share_of_atoms": 0.3, "formation_energy_eV_per_atom": -3.186, "structure_is_by_analogy": true}, {"formula": "ZnO", "space_group": "P6_3mc", "share_of_atoms": 0.2, "formation_energy_eV_per_atom": -1.71, "structure_is_from": "the Materials Project"}], "energy_above_that_mixture_meV_per_atom": -6}, "structure": {"cell": {"a": 9.72, "b": 5.599, "c": 5.644, "beta": 125.45}, "sites": [["Zn", "2a", 0, 0, 0], ["Fe", "2d", 0, 0.5, 0.5], ["Ac", "4i", 0.25, 0, 0.7488], ["O", "4i", 0.256, 0, 0.2137], ["O", "8j", 0.022, 0.2552, 0.2783]], "relaxed_in": "r²SCAN+U (U = 2.5 eV on Fe)", "before_relaxation": {"source": "a calculated one from the Alexandria database", "space_group": "C2/m", "cell": {"a": 9.727, "b": 5.632, "c": 5.709, "beta": 125.87}, "sites": [["Zn", "2a", 0, 0, 0], ["Fe", "2d", 0, 0.5, 0.5], ["Ac", "4i", 0.2498, 0, 0.7464], ["O", "4i", 0.2621, 0, 0.2073], ["O", "8j", 0.0298, 0.2568, 0.2882]]}}, "notes_on_the_results": {"notes": ["Through its 6 O, Zn shares faces with 8 Ac, and corners with 6 Fe. Through its 6 O, Fe shares faces with 8 Ac, and corners with 6 Zn. Through its 12 O, Ac shares faces with 4 Zn, 4 Fe and 6 Ac, and corners with 12 Ac.", "Occupations of the d shells' natural orbitals, out of 1 for each spin, with U = 2.5 eV on Fe: Fe, majority 1.00 × 3, 0.91, 0.90 and minority 0.32 × 2, 0.12 × 3.", "The electrons with a U may settle in several states, and this is the lowest that a search found in this cell.", "Its electrons could fill whole bands, but these overlap the next by at least 1.12 eV.", "The crystal comes out as a metal with its U, which suits insulators: a U favours moments, and an order of charges or orbitals that would open a gap can be missed."]}, "run_times": {"relaxation_and_ground_state": ["The learned potential PET-OMat, first guess at the structure, which DFT may not use (10 atoms): 9 s on 4 vCPUs (AMD EPYC).", "r²SCAN+U single point, 16 runs (10 atoms): from 24 s (48 k-points, spin-polarised, light settings) to 69 s (144 k-points, spin-polarised, light settings) on 4 vCPUs (Intel Xeon), summing to 12 min.", "r²SCAN+U single point, 10 runs: from 12 s (20 atoms, 72 k-points, spin-polarised, light settings) to 3.4 min (40 atoms, 192 k-points, spin-polarised) on 16 vCPUs, summing to 9.6 min.", "r²SCAN+U search for the lowest filling of the orbitals, 3 runs (10 atoms, 3×3×3 k-mesh, spin-polarised, light settings): 16 to 19 s each on 4 vCPUs (Intel Xeon), summing to 52 s.", "r²SCAN+U relaxation, 5 runs (spin-polarised): from 2.5 min (10 atoms, 300 k-points, 9 steps) to 13 min (40 atoms, 80 k-points, 15 steps) on 16 vCPUs, summing to 28 min.", "r²SCAN+U single point with band energies, 2 runs (10 atoms, 9×9×9 k-mesh, spin-polarised): 58 s (bands at 44 k-points) and 86 s (bands at 476 k-points) on 16 vCPUs (Intel Xeon).", "r²SCAN+U single point with density of states (10 atoms, 162 k-points, 1,296-point k-mesh for the density of states, spin-polarised): 46 s on 16 vCPUs (Intel Xeon).", "r²SCAN+U+SOC single point with density of states (10 atoms, 162 k-points, 1,296-point k-mesh for the density of states): 2.4 min on 16 vCPUs (AMD EPYC).", "Together these used 12 vCPU-hours."]}}